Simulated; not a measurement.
{"formula": "AgSnO(PO4)", "space_group": "C2/c", "property": "point defect", "of": {"defect": "Sb on Sn's site"}, "method": {"name": "r²SCAN supercell at one k-point, searched from several starting structures in PBEsol, relaxed in VASP, given its energies by single points in our DFT code, corrected for its size, and set against HSE06's band edges", "program": "VASP 6.6.1 for the supercells' structures, with our DFT code for their energies, our DFT code for the band edges and the permittivity, and pydefect 0.10.1 for the correction", "known_error": "Twenty donors' levels were 0.15 eV from measured ones on average, but the seven deeper than 0.1 eV were 0.4 off and the worst 1.4; formation energies were 0.5 eV off for Schottky and Frenkel pairs, nearly all in halides, and a like calculation of neutral oxygen vacancies was 0.8 eV off. All those tests but the oxygen vacancies' had VASP's energies for the supercells, and not our DFT code's. The cells weren't relaxed again in our DFT code, which would usually change the energies only slightly."}, "notes": ["Charges from +1 to −1 were calculated, in a supercell of 80 atoms whose images lie 10.3 Å apart. There, at one mean-value k-point, away from Γ, VASP relaxed eleven defect structures with PBEsol, and then, with r²SCAN, the best at each charge that the defect held. A relaxation stops, often at its first step in the second functional, once it is predicted to gain under 4 meV more in the first or 8 meV in the second, and that gain is counted. One that runs out of steps may have up to 50 meV left. The size correction (after Kumagai and Oba) uses a static permittivity of 8.1 to 11.5 by axis.", "The remaining notes are on the crystal's structure and ground state.", "r²SCAN puts Cu's and Ag's filled d levels too high, so such a compound's gap is typically 0.8 to 1.5 eV too narrow, and can close."], "caution": "Some of these results are doubtful; see the notes after them.", "values": {"host_band_gap_eV": 3.19, "stable_charges": null, "transition_levels": [{"charges": "+1/0", "above_valence_band_eV": null, "below_conduction_band_eV": null}, {"charges": "0/-1", "above_valence_band_eV": null, "below_conduction_band_eV": null}], "formation_energy_with_fermi_level_at_valence_band_top_eV": {"+1": -1.03, "0": null, "-1": 3.89}, "formation_energy_with_fermi_level_in_mid_gap_eV": null, "growth_for_these_energies": {"chemical_potentials_from_elements_at_0_K_eV": {"Sb": -3.1, "Sn": -3.84}, "in_equilibrium_with": ["the phases into which the crystal would decompose, in its place", "elemental Ag", "solid SnO₂ from the Materials Project", "solid Ag₃PO₄ (structure by analogy)", "solid AgSn₂(PO₄)₃ (structure by analogy)", "solid AgSbO₃ from the Materials Project"]}, "unpaired_electrons": {"+1": 0, "0": 1, "-1": 0}}, "structure": {"cell": {"a": 6.944, "b": 8.795, "c": 7.253, "beta": 116.1}, "sites": [["Ag", "4e", 0, 0.3363, 0.25], ["Sn", "4a", 0, 0, 0], ["P", "4e", 0, 0.6818, 0.25], ["O", "4e", 0, 0.0827, 0.25], ["O", "8f", 0.0905, 0.2173, 0.6317], ["O", "8f", 0.1779, 0.4233, 0.9006]], "relaxed_in": "r²SCAN", "starting_structure": "a calculated one from the Alexandria database"}, "ground_state": {"method": "r²SCAN", "program": "our DFT code", "energy_above_hull_meV_per_atom": 30, "magnetic_order": "none"}, "notes_on_the_results": {"notes": ["Aligned by the mean electrostatic potential, HSE06's valence-band top lies 0.94 eV below r²SCAN's, and its conduction-band bottom 0.35 eV above r²SCAN's, whose gap is 1.91 eV with the supercell's settings. These values leave out spin–orbit coupling, which narrows the ground state's gap by 0.06 eV. Unless it is said below, a deep level stays put while those edges move, so its depth changes by that edge's shift.", "The formation energies and levels are from single points in our DFT code with r²SCAN, at the same k-point, on the structures that VASP relaxed: the perfect cell's and the defect's at charges of +1, 0 and −1, and also as the trapped electron distorts it. The elements' energies are our DFT code's too, as the chemical potentials are. The structures, the spins, the orbitals that decide which states count and the relaxation that follows a capture are VASP's. So are r²SCAN's own gap and band edges above.", "The charges' crossing (+1/−1) lies 2.46 eV above the valence-band top.", "At a charge of +1, it has 6 O at 1.89 to 2.06 Å, where Sn had 6 O at 1.95 to 2.13 Å. At a charge of −1, it has 6 O at 2.08 to 2.46 Å, where Sn had 6 O at 1.95 to 2.13 Å. At a charge of 0 the defect has the localised electron. 30% of its orbital is on one Sb, with 35% in all on four O nearby. The Sb's 6 bonds to O, of 1.89 to 2.06 Å, lengthen by between 0.10 and 0.13 Å.", "By these energies the crystal can't form from O₂ at 1000 K and 1 bar (−1.10 eV for O), so, of the growths that its competing phases allow, the one that needs the least of that gas is taken, whether or not it is the best. These energies put the crystal 30 meV per atom above its competing phases of other formulas, so it is taken as level with them, which narrows the chemical potentials' range or fixes them.", "The following capture's numbers are only for information, and aren't settled, since the energy of one of its two charges isn't. At a charge of 0 the defect can capture a hole from the valence-band top, which frees 2.14 eV. The atoms then move, by 2.7 amu^½ Å in mass-weighted distance, and give 1.09 eV to phonons, so the emission peaks at 1.06 eV. Of that relaxation, 0.35 eV is the correction for the cell's size, mostly for the ions' polarisation beyond it. The motion and its forces are only those within the cell. By the forces that set off that motion, the phonons' mean energy is 74 meV, and so the Huang–Rhys factor is 15. That makes the band 0.67 eV wide at half its height in the cold, and 0.71 eV at 300 K. The two states' parabolas cross 0.26 eV up, which is the classical barrier to capture without light. Any error in HSE06's gap passes into these energies.", "At a charge of 0 the electron is loosely trapped. In our tests such ones came out up to 1.1 eV deeper than in HSE06, so that charge's energy and levels aren't settled. That charge may be the lowest in mid-gap, so the energy there isn't settled.", "These numbers aren't settled, and are only for information. The charges that came out stable are +1, 0 and −1. With the Fermi level at the valence-band top, the formation energy came out at 1.12 eV at a charge of 0. A localised carrier's energy is from an orbital of the distorted cell without it, and moves with its band edge from r²SCAN to HSE06. Counted from the valence-band top, the runs put the level (+1/0) at 2.14 eV and the level (0/−1) at 2.78 eV. In mid-gap the formation energy came out at 0.57 eV.", "With the Fermi level less than 1.03 eV above the valence-band top its energy is below zero, so it would form until it had pushed the Fermi level back.", "Only the nearest neighbours are listed, so longer bonds may be left out. HSE06 often makes so wide a gap too narrow, by a few tenths of an eV or, in the widest, by over 2 eV, so levels may lie further from one edge or both than is given, and one just inside the true gap may be missed. The edges' error also passes into the formation energies of charged states, and of those with a shallow or localised carrier."]}, "run_times": {"this_property": ["Our DFT code, r²SCAN single point (16 atoms, 48 k-points): 16 s on 4 vCPUs (Intel Xeon).", "Our DFT code, HSE06 single point with band energies (16 atoms, 48 k-points, bands at 2 k-points): 29 s on 16 vCPUs (AMD EPYC).", "Our DFT code, r²SCAN single point with band energies (16 atoms, 100 k-points, bands at 4 k-points): 20 s on 4 vCPUs (Intel Xeon).", "Our DFT code, r²SCAN DFPT Γ-point phonons, permittivity and Born charges with their ground state (16 atoms, 84 k-points, further k-points of its own for the field's response): 1.9 min on 16 vCPUs (Intel Xeon).", "pydefect, finite-size charge corrections, 15 runs: 2 to 3 s each on 4 vCPUs, summing to 39 s.", "Our DFT code, r²SCAN single point, 5 runs (80 atoms, 1 k-point): from 23 s (charged cell) to 56 s (spin-polarised) on 4 vCPUs (Intel Xeon), summing to 2.8 min.", "Our DFT code, r²SCAN single point with band energies (16 atoms, 100 k-points, bands at 15 k-points): 17 s on 4 vCPUs (Intel Xeon).", "Its runs, timed or not, include those on the perfect crystal, and any on an element, but not those behind its hull of competing phases."]}}